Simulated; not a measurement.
{"formula": "Hf4GaBi", "space_group": "I422", "property": "electric field gradients and quadrupole couplings", "method": {"name": "r²SCAN", "program": "dft", "known_error": "In our tests on 74 crystals, 83 quadrupole couplings of various elements lay typically 10% from the measured ones, and within 25% four times in five, though small ones can be far off."}, "notes": ["The gradients are for atoms at rest. Vzz is the tensor's principal value of largest size. A coupling is the size of eQVzz/h, for the isotope's tabulated quadrupole moment Q (Stone, IAEA, INDC(NDS)-0833, 2021, and for Bi arXiv:2503.19488). The gradients are calculated with harder PAW data than usual, which can change the gradients at elements other than Bi by about a tenth.", "Spin–orbit coupling is left out, which can move the gradients at and beside Hf and Bi. In our tests it moved some heavy elements' by next to nothing, and Bi's in Bi₂Se₃ by over half."], "caution": "Some of these results are doubtful; see the notes after them.", "structure": {"cell": {"a": 6.83, "c": 5.484}, "sites": [["Hf", "8j", 0.3499, 0.8499, 0.25], ["Ga", "2a", 0, 0, 0], ["Bi", "2b", 0, 0, 0.5]], "relaxed_in": "r²SCAN", "starting_structure": "a calculated one from the Open Quantum Materials Database"}, "values": {"sites": {"Hf": {"Vzz_1e21_V_per_m2": 9.83, "asymmetry": 0.4, "isotope": "177Hf", "quadrupole_coupling_size_MHz": 801, "highest_NQR_line_MHz": 169}, "Ga": {"Vzz_1e21_V_per_m2": 11.4, "asymmetry": 0.0, "isotope": "69Ga", "quadrupole_coupling_size_MHz": 46.9, "highest_NQR_line_MHz": 23.5}, "Bi": {"Vzz_1e21_V_per_m2": 34.6, "asymmetry": 0.0, "Vzz_axis": "along c (towards a neighbouring Ga)", "isotope": "209Bi", "quadrupole_coupling_size_MHz": 353, "highest_NQR_line_MHz": 58.9}}}, "ground_state": {"method": "r²SCAN", "program": "dft", "energy_above_hull_meV_per_atom": 68, "magnetic_order": "none"}, "notes_on_the_results": {"notes": ["By Löwdin's projections, Bi's p orbital along the axis of Vzz holds 1.02 electrons, and the two across it 1.24 each on average. These counts move charge from anions to cations, so they compare only between sites with like neighbours, and to about 0.03 electron. In our tests such counts followed large changes of a gradient, but not always those of about 10%.", "At Hf and Ga, a coarser mesh of k-points may change the gradient by up to a quarter, or by 0.04 × 10²¹ V/m² where it is small."]}, "run_times": {"this_property": ["r²SCAN single point with electric field gradients (6 atoms, 15×15×15 k-mesh, 800 eV cutoff): 64 s on 16 vCPUs (AMD EPYC).", "r²SCAN single point with electric field gradients (6 atoms, 1,536 k-points, 800 eV cutoff): 2.0 min on 4 vCPUs (Intel Xeon).", "r²SCAN single point (6 atoms, 9×9×9 k-mesh): 35 s on 4 vCPUs (Intel Xeon).", "Together these used 27 vCPU-minutes."]}}